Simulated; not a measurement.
{"formula": "C14H16N2S", "space_group": "P-1", "property": "refractive index and optical absorption", "method": {"name": "r²SCAN+rVV10 by independent particles, moved to HSE06's gap, without excitons, local fields, phonons or spin–orbit coupling", "program": "dft", "known_error": "In our tests on three crystals of molecules or rare-gas atoms the refractive index was 6 to 9% too high, partly because their relaxed cells are denser than the measured ones."}, "notes": ["Local fields, which are strong in a molecule or a molecular ion, would lower the index most along its bonds, and can halve the birefringence.", "The onsets rest on HSE06's gap, which is too narrow in such crystals, and leave out excitons, which lower a real edge and so take back much of that error, or reverse it. In our two tests, that gap lay 0.3 and 0.4 eV above the measured edge of absorption.", "Coordinates of k are in the reciprocal axes of the conventional cell.", "The remaining notes are on the crystal's structure and ground state.", "In a crystal of molecules, the gap in r²SCAN+rVV10 was typically 35 to 45% narrower than by G₀W₀ in our tests."], "structure": {"cell": {"a": 5.672, "b": 10.254, "c": 11.731, "alpha": 64.99, "beta": 78.19, "gamma": 88.48}, "sites": [["C", "2i", 0.0185, 0.3933, 0.363], ["C", "2i", 0.0018, 0.826, 0.8845], ["C", "2i", 0.0161, 0.0367, 0.6626], ["C", "2i", 0.0422, 0.2991, 0.3045], ["C", "2i", 0.1253, 0.897, 0.7387], ["C", "2i", 0.1477, 0.7996, 0.6711], ["C", "2i", 0.1957, 0.6102, 0.5524], ["C", "2i", 0.2102, 0.8927, 0.9146], ["C", "2i", 0.3274, 0.7983, 0.0206], ["C", "2i", 0.3606, 0.8028, 0.5853], ["C", "2i", 0.3572, 0.9282, 0.7764], ["C", "2i", 0.3851, 0.7091, 0.5265], ["C", "2i", 0.3831, 0.8332, 0.1121], ["C", "2i", 0.4693, 0.3931, 0.8867], ["H", "2i", 0.0006, 0.7084, 0.9262], ["H", "2i", 0.003, 0.1091, 0.7102], ["H", "2i", 0.1268, 0.0933, 0.5656], ["H", "2i", 0.1798, 0.1436, 0.0885], ["H", "2i", 0.164, 0.9847, 0.3474], ["H", "2i", 0.1666, 0.471, 0.3405], ["H", "2i", 0.2083, 0.3057, 0.2364], ["H", "2i", 0.161, 0.9907, 0.9264], ["H", "2i", 0.2162, 0.5359, 0.5078], ["H", "2i", 0.2589, 0.5534, 0.7993], ["H", "2i", 0.3471, 0.93, 0.1255], ["H", "2i", 0.3737, 0.5708, 0.9204], ["H", "2i", 0.4443, 0.0367, 0.7206], ["H", "2i", 0.5116, 0.8767, 0.5673], ["H", "2i", 0.4906, 0.849, 0.7783], ["H", "2i", 0.4462, 0.2884, 0.5381], ["N", "2i", 0.3678, 0.5188, 0.8626], ["N", "2i", 0.408, 0.6691, 0.0229], ["S", "2i", 0.4507, 0.2976, 0.7947]], "relaxed_in": "r²SCAN+rVV10", "starting_structure": "a measured one from the Crystallography Open Database"}, "values": {"refractive_index_at_long_wavelengths": 1.77, "electronic_permittivity": 3.12, "refractive_index_at_589_nm": 1.8, "refractive_index_at_589_nm_by_polarisation": {"at 60° from c": 1.71, "at 22° from a": 1.77, "at 29° from b": 1.92}, "birefringence_at_long_wavelengths": 0.185, "birefringence_at_589_nm": 0.21, "abbe_number": 27, "onset_of_direct_absorption_at_1_per_μm_eV": 4.22, "onset_above_band_gap_eV": 0.17, "onset_of_direct_absorption_at_10_per_μm_eV": 4.67, "direct_absorption_at_589_nm_per_μm": 0, "efficiency_of_an_ideal_solar_cell_0.5_μm_thick_by_direct_absorption_percent": 0.0}, "ground_state": {"method": "r²SCAN+rVV10", "program": "dft", "energy_above_hull_meV_per_atom": 170, "magnetic_order": "none"}, "notes_on_the_results": {"notes": ["Every transition is moved up by 0.83 eV, which makes the least direct gap 4.15 eV, as in HSE06. The band gap in HSE06 is 4.04 eV, and without phonons nothing is absorbed between the two.", "The transition across r²SCAN+rVV10's least direct gap, at a point near k = (0.05, 0, 0), is weak: its Kane energy 2|p|²/m is 0.05 eV, as a mean over polarisations. That is summed over the 2 transitions within about 0.03 eV of the lowest. The first transition at that point whose mean Kane energy is 1 eV or more lies 0.70 eV higher.", "Some polarisation reaches 1 per μm at 4.15 eV, and at 4.75 eV all of them do, a spread of 0.60 eV. The first polarisation lies at 46° from c and the last at 50° from c, 59° apart.", "Up to 11 eV, the mean ε₂, smoothed by 0.1 eV, has peaks of 1.4 at 4.8 eV, 6.3 at 6.0 eV, 2.4 at 6.8 eV and 1.3 at 7.7 eV.", "The remaining notes are on the crystal's structure and ground state.", "Its volume ends 8% smaller than in the measured structure from which it began. The calculation leaves out thermal and zero-point expansion."]}, "run_times": {"this_property": ["HSE06 single point with band energies (66 atoms, 12 k-points, bands at 8 k-points): 65 s on 32 vCPUs (Intel Xeon).", "r²SCAN+rVV10 single point with independent-particle optics (66 atoms, 45 k-points, 240 bands, k·p interpolation between the k-points): 74 s on 16 vCPUs (Intel Xeon).", "r²SCAN+rVV10 single point with independent-particle optics (66 atoms, 45 k-points, 1 k-point for the optics, 90 empty bands): 60 s on 16 vCPUs (Intel Xeon).", "Together these used 70 vCPU-minutes."]}}